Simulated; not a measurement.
{"formula": "AgCu2SbSe4", "space_group": "I-42m", "property": "phonon spectrum", "method": {"name": "harmonic phonons by finite displacements in r²SCAN", "program": "The DFT code for the forces and phonopy 4.13 for the interpolation, with our own scripts for the force constants and sums", "known_error": "In our tests on crystals that r²SCAN makes metals without moments, the entropy at 298 K was typically 2% from the measured one and at worst 13% too low (13 crystals), the highest optical frequency at Γ, without any longitudinal shift, typically 4% and at worst 14% (14), and the zone's boundary wasn't tested."}, "notes": ["The force constants are from frozen waves at 4 distinct wavevectors, on a superlattice that is at least 11 Å across.", "The electrons are smeared by 0.15 eV, which weakens any anomaly that comes from the Fermi surface.", "The sums over the modes are given whether or not the crystal survives to each temperature, and leave out anharmonicity, thermal expansion and the electrons' part.", "The k-points can move a metal's low modes far: in our tests a denser mesh raised one by half in one metal, and made a large imaginary one real in another.", "An instability that the Fermi surface causes between the calculated wavevectors could be missed, as could a weak one to a uniform strain.", "The Debye temperature is that of a Debye spectrum with the same mean frequency, and can lie far from the usual one, which rests on the sound waves.", "The dispersion's lines are in the reciprocal axes of the conventional cell, and run from Γ up to the wave that doubles the primitive cell. A point with * is interpolated, which is least sure for the lowest branches, and can make a real mode imaginary.", "Wavevectors q are in the reciprocal axes of the conventional cell.", "The values leave out spin–orbit coupling.", "The remaining notes are on the crystal's structure and ground state.", "r²SCAN puts Cu's and Ag's filled d levels too high, so such a compound's gap is typically 0.6 to 1.1 eV too narrow, and can close."], "caution": "Some of these results are doubtful; see the notes after them.", "structure": {"cell": {"a": 5.849, "c": 11.297}, "sites": [["Ag", "2a", 0, 0, 0], ["Cu", "4d", 0, 0.5, 0.25], ["Sb", "2b", 0, 0, 0.5], ["Se", "8i", 0.245, 0.245, 0.3594]], "relaxed_in": "r²SCAN", "starting_structure": "a calculated one from the Alexandria database"}, "values": {"has_imaginary_modes": false, "highest_frequency_cm-1": 221, "optical_frequencies_at_gamma_cm-1": [31, 31, 60, 63, 70, 70, 123, 123, 134, 153, 155, 163, 163, 168, 170, 180, 180, 189, 209, 209, 216], "frequencies_at_zone_boundary_cm-1": {"q = (0, 0, 1)": [33, 33, 33, 33, 52, 53, 63, 63, 93, 103, 125, 125, 152, 159, 163, 163, 177, 178, 179, 179, 181, 218, 218, 221], "q = (1/2, 1/2, 0)": [34, 37, 37, 42, 42, 47, 51, 71, 106, 107, 119, 127, 150, 152, 162, 166, 178, 178, 182, 183, 183, 212, 212, 220], "q = (1/2, 0, 1/2)": [35, 39, 41, 52, 56, 63, 67, 69, 99, 100, 121, 122, 149, 152, 162, 164, 166, 178, 183, 185, 189, 212, 216, 221]}, "dispersion_cm-1": {"(ζ, 0, 0)": {"ζ = 0": [0, 0, 0, 31, 31, 60, 63, 70, 70, 123, 123, 134, 153, 155, 163, 163, 168, 170, 180, 180, 189, 209, 209, 216], "ζ = 1/4*": [24, 29, 37, 39, 50, 59, 63, 69, 72, 119, 120, 131, 152, 154, 161, 162, 169, 174, 181, 182, 189, 211, 213, 215], "ζ = 1/2*": [38, 40, 40, 49, 57, 63, 67, 69, 93, 109, 115, 125, 150, 151, 162, 164, 166, 179, 183, 184, 188, 213, 215, 220], "ζ = 3/4*": [37, 37, 41, 45, 53, 57, 61, 66, 97, 107, 118, 125, 151, 155, 160, 164, 173, 180, 180, 182, 184, 216, 219, 220], "ζ = 1": [33, 33, 33, 33, 52, 53, 63, 63, 93, 103, 125, 125, 152, 159, 163, 163, 177, 178, 179, 179, 181, 218, 218, 221]}, "(ζ, ζ, 0)": {"ζ = 0": [0, 0, 0, 31, 31, 60, 63, 70, 70, 123, 123, 134, 153, 155, 163, 163, 168, 170, 180, 180, 189, 209, 209, 216], "ζ = 1/8*": [18, 19, 32, 33, 41, 59, 63, 70, 71, 120, 122, 133, 153, 155, 159, 164, 171, 172, 180, 182, 189, 210, 211, 215], "ζ = 1/4*": [32, 33, 33, 42, 55, 59, 65, 69, 74, 113, 121, 130, 153, 155, 156, 163, 173, 176, 180, 185, 188, 211, 213, 216], "ζ = 3/8*": [34, 38, 38, 43, 49, 52, 54, 70, 95, 108, 122, 126, 151, 153, 160, 165, 175, 178, 181, 185, 185, 212, 212, 219], "ζ = 1/2": [34, 37, 37, 42, 42, 47, 51, 71, 106, 107, 119, 127, 150, 152, 162, 166, 178, 178, 182, 183, 183, 212, 212, 220]}, "(0, 0, ζ)": {"ζ = 0": [0, 0, 0, 31, 31, 60, 63, 70, 70, 123, 123, 134, 153, 155, 163, 163, 168, 170, 180, 180, 189, 209, 209, 216], "ζ = 1/4*": [14, 14, 27, 31, 31, 59, 62, 69, 69, 123, 123, 132, 151, 158, 163, 163, 169, 171, 180, 180, 188, 210, 210, 217], "ζ = 1/2*": [24, 24, 32, 32, 50, 56, 62, 66, 66, 124, 124, 125, 150, 160, 163, 163, 171, 174, 179, 179, 186, 213, 213, 219], "ζ = 3/4*": [30, 30, 34, 34, 53, 54, 64, 64, 78, 114, 125, 125, 151, 160, 163, 163, 175, 176, 179, 179, 183, 216, 216, 220], "ζ = 1": [33, 33, 33, 33, 52, 53, 63, 63, 93, 103, 125, 125, 152, 159, 163, 163, 177, 178, 179, 179, 181, 218, 218, 221]}}, "density_of_states": {"bin_width_cm-1": 20, "percent_of_modes": [0, 12, 13, 9, 2, 6, 7, 10, 16, 12, 11, 1]}, "mean_frequency_cm-1": 125, "mean_frequency_by_element_cm-1": {"Ag": 73, "Cu": 114, "Sb": 136, "Se": 141}, "debye_temperature_of_the_mean_frequency_K": 241, "widest_gap_cm-1": 20, "branch_groups": [{"branches": 12, "range_cm-1": [0, 134], "kinetic_energy_percent": {"Se": 33, "Cu": 32, "Ag": 22, "Sb": 13}}, {"branches": 9, "range_cm-1": [149, 189], "kinetic_energy_percent": {"Se": 71, "Cu": 24}}, {"branches": 3, "range_cm-1": [209, 221], "kinetic_energy_percent": {"Se": 55, "Sb": 43}}], "zero_point_energy_meV_per_atom": 23.3, "vibrational_free_energy_meV_per_atom": {"50 K": 22, "100 K": 15, "200 K": -12, "298 K": -50, "600 K": -212, "1000 K": -486}, "vibrational_entropy_J_per_K_mol_atoms": {"50 K": 7.8, "100 K": 18.1, "200 K": 32.8, "298 K": 42.2, "600 K": 59.3, "1000 K": 71.9}, "isochoric_heat_capacity_J_per_K_mol_atoms": {"50 K": 10.9, "100 K": 18.6, "200 K": 23.0, "298 K": 24.0, "600 K": 24.7, "1000 K": 24.9}, "isochoric_specific_heat_at_298_K_J_per_g_K": 0.286, "mean_on_site_force_constant_N_per_m": {"Ag": 47, "Cu": 60, "Sb": 172, "Se": 109}, "rms_displacement_along_one_axis_at_298_K_Å": {"Ag": 0.174, "Cu": 0.155, "Sb": 0.108, "Se": 0.125}, "rms_displacement_along_one_axis_at_0_K_Å": {"Ag": 0.055, "Cu": 0.057, "Sb": 0.039, "Se": 0.046}, "rms_displacement_by_axis_at_298_K_Å": {"Ag": {"c": 0.163, "perpendicular to c": 0.18}, "Cu": {"c": 0.16, "perpendicular to c": 0.153}, "Sb": {"c": 0.106, "perpendicular to c": 0.109}, "Se": {"c": 0.131, "perpendicular to c": 0.122}}}, "ground_state": {"method": "r²SCAN", "program": "dft", "energy_above_hull_meV_per_atom": 15, "magnetic_order": "none"}, "notes_on_the_results": {"notes": ["The zone's boundary is listed only where a wave doubles the cell. The softest mode there has 48% of its kinetic energy on Se and 47% on Cu, and moves the atoms mostly perpendicular to c. Cu moves furthest.", "It's calculated as a metal, without LO–TO splitting, so if the real crystal has a gap, the top of each band of modes may be too low."]}, "run_times": {"this_property": ["r²SCAN single point (8 atoms, 576 k-points): 44 s on 4 vCPUs (AMD EPYC).", "r²SCAN single point, 34 runs: from 28 s (8 atoms, 576 k-points) to 84 s (16 atoms, 288 k-points) on 16 vCPUs (AMD EPYC), summing to 34 min.", "phonopy, phonon spectrum and thermal properties from given force constants (8 atoms): 1 s on 4 vCPUs (AMD EPYC).", "phonopy, phonon density of states from given force constants (8 atoms): 2 s on 4 vCPUs (AMD EPYC).", "phonopy, phonon dispersion from given force constants (8 atoms): 2 s on 4 vCPUs (AMD EPYC).", "Together these used 9.2 vCPU-hours."]}}